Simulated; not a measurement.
{"formula": "C5H2N4", "space_group": "Pca2_1", "property": "effective masses", "method": {"name": "r²SCAN+rVV10 without spin–orbit coupling or phonons, as the bare bands' conductivity masses, averaged over each edge's carriers at 300 K", "program": "The DFT code and BoltzTraP2 26.3.1"}, "notes": ["A carrier's mass is the harmonic mean over directions.", "The distance to the next band is the least at one k-point, among the states within 0.1 eV of the edge.", "A density-of-states mass gives the effective density of states at 300 K, and can lie under the conductivity mass where a band isn't parabolic.", "The remaining notes are on the crystal's structure and ground state.", "In a crystal of molecules, the gap in r²SCAN+rVV10 was typically 35 to 45% narrower than by G₀W₀ in our tests."], "values": {"electron_mass_mₑ": 12, "electron_masses_by_direction_mₑ": {"along b": 11, "along c": 11, "along a": 14}, "electron_density_of_states_mass_mₑ": 7.8, "effective_density_of_conduction_states_at_300_K_per_cm3": 5.5e+20, "conduction_bottom_at": "Γ", "distance_to_the_next_conduction_band_eV": 0.0, "hole_mass_mₑ": 3.4, "hole_masses_by_direction_mₑ": {"along b": 2.4, "along c": 2.4, "along a": 28}, "hole_density_of_states_mass_mₑ": 3.6, "effective_density_of_valence_states_at_300_K_per_cm3": 1.7e+20, "valence_top_at": "Γ", "distance_to_the_next_valence_band_eV": 0.0}, "structure": {"cell": {"a": 13.097, "b": 5.719, "c": 6.873}, "sites": [["C", "4a", 0.0067, 0.0107, -0.0044], ["C", "4a", 0.0768, 0.4102, 0.1723], ["C", "4a", 0.1124, 0.0532, 0], ["C", "4a", 0.1509, 0.2513, 0.0931], ["C", "4a", 0.1745, 0.8849, 0.9091], ["H", "4a", 0.1947, 0.198, 0.5658], ["H", "4a", 0.2336, 0.4604, 0.6807], ["N", "4a", 0.0149, 0.5313, 0.2363], ["N", "4a", 0.0796, 0.0314, 0.4911], ["N", "4a", 0.2214, 0.7428, 0.829], ["N", "4a", 0.2481, 0.3049, 0.1162]], "relaxed_in": "r²SCAN+rVV10", "starting_structure": "a measured one from the Crystallography Open Database"}, "ground_state": {"method": "r²SCAN+rVV10", "program": "dft", "energy_above_hull_meV_per_atom": 398, "magnetic_order": "none"}, "notes_on_the_results": {"notes": ["The remaining notes are on the crystal's structure and ground state.", "Its volume ends 6% smaller than in the measured structure from which it began. The calculation leaves out thermal and zero-point expansion."], "on_the_method": {"known_error": "We have no test on crystals of molecules or on bands as narrow as its electrons' and holes', whose masses depend strongly on the functional, and whose real carriers often hop as small polarons."}}, "run_times": {"this_property": ["r²SCAN+rVV10 single point with band energies, 5 runs (44 atoms, 16 k-points): from 13 s (bands at 19 k-points) to 5.2 min (bands at 320 k-points) on 16 vCPUs (Intel Xeon), summing to 8.7 min.", "BoltzTraP2, band interpolation and Boltzmann transport (44 atoms, 8 bands, 141 irreducible k-points): 3 s on 4 vCPUs (AMD EPYC).", "Together these used 2.3 vCPU-hours."]}}